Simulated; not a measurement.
{"step": "TaBr5* + AlCl3* → AlBrCl3* + TaBr4*", "face": "Al₃Ta(110)", "about": "Part of a network of reactions for the thermal atomic layer deposition of Al3Ta on itself. The slab was cut from the crystal at rev-vdW-DF2's lattice (a = 3.846, c = 8.550 Å), and is 8.1 Å thick, with its lowest 57% of atoms held and Al outermost. In rev-vdW-DF2 it had the lowest surface energy of 23 endings of 9 low-index faces that aren't polar, each in its smallest cell, at chemical potentials midway between those of the film's equilibria with its two neighbouring solids. In rev-vdW-DF2's tests of this slab with Cl, CO and an adatom, a finer k-mesh than the energies' moved an energy of adsorption by up to 0.01 eV (0.7%), a wider cell (where the site was the same) by 0.01 eV (0.6%), and more held layers by 0.04 eV (2.3%), where the percentages are of those energies' mean size.", "method": "Plane-wave PAW DFT in our DFT code. rev-vdW-DF2 made the structures and vibrations, from starts that learned potentials proposed, and r²SCAN+rVV10, optB88-vdW and RPBE are single points on those structures. optB88-vdW is close kin to rev-vdW-DF2, so their agreement shows little, and RPBE has no dispersion, so it binds large fragments too weakly. A star marks what is adsorbed. Each fragment is alone in its cell on a clean face, where a film that grows is crowded and rough. Energies are electronic, with no zero-point energy unless they say so. The slab is Al88Ta24, with its lowest 64 atoms held, in a cell of 1.86 nm² by 25 Å, with a dipole correction. Its k-mesh is 2×2 shifted for structures and 3×3 shifted for energies, which are extrapolated from a Gaussian smearing of 0.2 eV. Each energy had a search for lower electronic states. rev-vdW-DF2's also tested for a magnet, and the other methods have spin only where it found one. Wavenumbers are with the slab held still, so by the reduced mass the stretch of a bond to one of its atoms is too low, by up to about half where that atom is much the lighter. Reactants and products are each at their lowest found, and apart, from runs that aren't among those timed here. For a metal complex that any cycle doses, a whole silane, H2, O2, O3 and N2O, that is only among the forms in which it lands from the gas. Atoms count as bonded within 1.22 times the sum of their covalent radii plus 0.1 Å, and hollows of different stacking aren't told apart.", "search": "The learned potential PET-MAD began 18 scans and 40 guesses with the bonds half made, and refined the lowest, which it also tried at 24 other places. Another learned potential climbed from 32 copies of the lowest tops. DFT tried 4 of the lowest paths, and a lower one may exist. Moves between sites and conformers are taken to be faster than the step. One calculator jumped between all these structures, which is the likely cause of any warning on its trajectory's energy.", "known_errors": ["Against 15 barriers of small molecules on Ru, Rh, Ir and NiAl, derived from measurements (three are those of functionals that match molecular beams, one of them RPBE), the mean absolute error was 0.41 eV (46% of the mean size) in rev-vdW-DF2, 0.50 (55%) in r²SCAN+rVV10, 0.35 (39%) in optB88-vdW and 0.16 (18%) in RPBE. On average rev-vdW-DF2 put the 7 from the gas 0.56 eV (77%) too low, the 5 splittings on the surface 0.29 eV (31%) too low and the 3 recombinations 0.28 eV (22%) too high. In rev-vdW-DF2, 29 differences between them of over 0.2 eV (0.87 on average) were 58% off, and 86% had the right sign. So rev-vdW-DF2 missed our pass mark (0.2 eV and 25%, with differences under 50% off and 85% right in sign). RPBE met it. Trends between faces are barely tested. No measured case had a halogen, a precursor or a large ligand, or was on Mo or a silicide.", "In all 26 whole reactions that were checked against tabulated enthalpies (of metal halides, carbonyls and RuO₄), all four methods put the way from the gaseous precursor to the film too far uphill, by a mean 1.6 to 1.9 eV a molecule (47% to 57% of the mean size). Their spread doesn't show this error, and how it's shared among the steps is unknown.", "A random 162 steps were searched again on PET-MAD alone, about three times as hard and from another seed. In rev-vdW-DF2 its top was over 0.1 eV lower (about 14% of a typical barrier) in 24, and that much higher in 11. Only 10 of the lower ones were converged saddles that lead to the products, and those were at most 0.5 eV lower.", "As a test of the program alone, VASP made r²SCAN+rVV10 single points on the same structures for 1099 steps of smaller fragments without spin. Its barriers differed from our DFT code's by a mean 0.004 eV (0.6% of their mean size), and by at most 0.03."], "outcome": "The top is a saddle that was converged on DFT's forces, with a negative curvature along its mode. DFT relaxations from its two sides gave the structures before and after it. Those could stop at 0.05 eV/Å, so either may be a shelf and no true minimum.", "top_above_the_reactants_eV": {"rev-vdW-DF2": 0.47, "r²SCAN+rVV10": 0.66, "optB88-vdW": 0.5, "RPBE": 0.85, "range": "0.38 eV, 61% of their mean size (0.19 eV without RPBE)"}, "reaction_energy_eV": {"rev-vdW-DF2": -0.95, "r²SCAN+rVV10": -0.75, "optB88-vdW": -0.89, "RPBE": -0.76, "range": "0.20 eV, 24% of their mean size (0.20 eV without RPBE)", "signs": "agree"}, "rates": {"about": "By transition-state theory, at kT/h over the highest in free energy of the top and the two sides, with no tunnelling, diffusion or count of equivalent paths. Where two fragments meet, a constant is per site, and is to be multiplied by both coverages. The adsorbate's atoms vibrate harmonically on a rigid slab, with imaginary modes and those under 50 cm⁻¹ raised to that, which understates the entropy of what is loosely bound.", "°C": [200, 300, 400], "forward": {"rev-vdW-DF2_zero_point_change_to_the_top_eV": -0.01, "rev-vdW-DF2_prefactor_over_the_top_at_300_°C_per_s": "6.6e+11", "log10_rate_constant_per_s": {"rev-vdW-DF2": [6.8, 7.7, 8.3], "r²SCAN+rVV10": [4.9, 6.1, 6.9], "optB88-vdW": [6.5, 7.5, 8.1], "RPBE": [2.8, 4.4, 5.5], "range": [4.0, 3.3, 2.8], "range_without_RPBE": [1.9, 1.6, 1.4]}}, "backward": {"rev-vdW-DF2_zero_point_change_to_the_top_eV": 0.0, "rev-vdW-DF2_prefactor_over_the_top_at_300_°C_per_s": "1.6e+12", "log10_rate_constant_per_s": {"rev-vdW-DF2": [-2.9, -0.3, 1.6], "r²SCAN+rVV10": [-2.8, -0.2, 1.6], "optB88-vdW": [-2.6, -0.1, 1.8], "RPBE": [-5.0, -2.0, 0.1], "range": [2.4, 1.9, 1.7], "range_without_RPBE": [0.3, 0.2, 0.2]}}}, "in_rev-vdW-DF2": {"apart": {"TaBr5*": "Ta to 4 Al and 1 Ta; Br to 1 Al (×4)", "AlCl3*": "Al to 4 Al and 1 Ta; Cl to 1 Al (×2)", "AlBrCl3*": "Al to 4 Al and 1 Ta; Br to 1 Al; Cl to 1 Al (×3)", "TaBr4*": "Ta to 4 Al and 1 Ta; Br to 1 Al (×4)"}, "along_the_path": {"before": {"eV_against_the_top_on_the_structures_mesh": -0.25, "parting_Ta1–Br4_Å": 2.71, "forming_Br4–Al7_Å": 3.67, "bonded": "Ta to 3 Al and 1 Ta; Br to 2 Al; Br to 1 Al (×3); Al to 4 Al and 1 Ta; Cl to 1 Al (×2)"}, "top": {"eV_against_the_top_on_the_structures_mesh": 0.0, "parting_Ta1–Br4_Å": 3.29, "forming_Br4–Al7_Å": 2.94, "bonded": "Ta to 4 Al and 1 Ta; Br to 2 Al; Br to 1 Al (×3); Al to 4 Al and 1 Ta; Cl to 1 Al (×3)"}, "after": {"eV_against_the_top_on_the_structures_mesh": -0.89, "parting_Ta1–Br4_Å": 5.07, "forming_Br4–Al7_Å": 2.31, "bonded": "Ta to 4 Al and 1 Ta; Br to 1 Al (×4); Al to 2 Al and 1 Ta; Cl to 2 Al; Cl to 1 Al (×2)"}}, "at_the_top": {"bonds_to_the_slab_Å": {"Ta1–Al(s)": [2.63, 3.01, 3.28, 3.32], "Ta1–Ta(s)": [2.97], "Br2–Al(s)": [2.59, 2.65], "Br3–Al(s)": [2.43], "Br4–Al(s)": [2.44], "Br5–Al(s)": [2.52], "Al7–Ta(s)": [2.73], "Al7–Al(s)": [2.87, 2.95, 2.95, 3.02], "Cl8–Al(s)": [2.41], "Cl9–Al(s)": [2.37], "Cl10–Al(s)": [2.4]}, "own_bonds_Å": {"Ta1–Br2": 2.84, "Ta1–Br3": 2.7, "Ta1–Br5": 2.77, "Ta1–Br6": 2.6, "Br4–Al7": 2.94, "Al7–Cl8": 2.36, "Al7–Cl9": 2.38, "Al7–Cl10": 2.36}, "bader_charge_e": -3.58, "bader_charges_e": {"Ta1": 0.81, "Br2": -0.72, "Br3": -0.67, "Br4": -0.74, "Br5": -0.65, "Br6": -0.52, "Al7": 1.47, "Cl8": -0.85, "Cl9": -0.85, "Cl10": -0.85}, "work_function_eV": {"clean": 4.01, "with_it": 4.92}, "d_band_centre_of_the_bonded_atoms_when_clean_eV": 0.47, "largest_move_of_a_slab_atom_Å": 0.23, "wavenumbers_cm-1": "66i 31 34 44 50 54 70 77 82 85 94 98 105 126 128 139 145 149 152 155 158 168 177 180 183 190 210 265 318 330", "structure_Å": "Ta1 0.00 0.00 1.64; Br2 2.73 0.54 2.21; Br3 -2.55 0.36 2.45; Br4 0.06 3.18 2.50; Br5 1.06 -2.45 2.37; Br6 0.12 0.15 4.23; Al7 -0.06 5.94 1.51; Cl8 2.13 5.94 2.38; Cl9 -0.15 8.14 2.38; Cl10 -2.22 5.57 2.40; Ta(s) -0.47 0.76 -1.19; Al(s) 1.63 -0.97 -1.09; Al(s) -0.89 -1.93 0.08; Al(s) 1.93 1.64 0.01; Al(s) -2.89 -0.05 0.08; Al(s) 4.05 -0.14 0.02; Al(s) -0.27 3.29 0.08; Al(s) 1.37 -3.42 0.07; Ta(s) -0.02 5.81 -1.22; Al(s) 0.24 8.39 0.06; Al(s) 2.43 6.61 0.08; Al(s) -2.47 5.00 0.08"}}, "notes": ["Whatever has over nine atoms other than H is in a wider cell than the rest. Each energy is taken against its own cell's clean slab.", "Past the top further bonds part, to give TaBr4* + AlBrCl2* + Cl*, so the path doesn't end at the equation's products, and any backward rate follows only from detailed balance."], "run_times": ["a search for a fragment's poses with the learned potential PET-MAD (118 atoms): 1,252 s on 16 vCPUs (AMD EPYC).", "a search for a step's saddles with the learned potential PET-MAD (122 atoms): 2,579 s on 16 vCPUs (Intel Xeon).", "rev-vdW-DF2 search for a saddle and its ends in our DFT code, with the learned potential PET-MAD choosing the steps, 2 runs (122 atoms): 855 to 4,247 s each on 16 vCPUs (AMD EPYC).", "rev-vdW-DF2 relaxation of a slab in our DFT code (112 atoms): 74 s on 16 vCPUs (AMD EPYC).", "rev-vdW-DF2 single point on a slab in our DFT code, with a search for lower electronic states, 2 runs (112 atoms): 47 to 357 s each on 16 vCPUs (AMD EPYC, Intel Xeon).", "r²SCAN+rVV10 single point on a slab in our DFT code, with a search for lower electronic states, 2 runs (112 to 122 atoms): 154 to 629 s each on 16 vCPUs (AMD EPYC, Intel Xeon).", "optB88-vdW single point on a slab in our DFT code, with a search for lower electronic states, 2 runs (112 to 122 atoms): 84 to 313 s each on 16 vCPUs (AMD EPYC, Intel Xeon).", "RPBE single point on a slab in our DFT code, with a search for lower electronic states, 2 runs (112 to 122 atoms): 47 to 95 s each on 16 vCPUs (AMD EPYC, Intel Xeon).", "searches for saddles and their ends with a learned potential, and not DFT (122 atoms): 12 s on one shared H100.", "rev-vdW-DF2 single point on a slab in our DFT code, with a search for lower electronic states (122 atoms): 704 s on 32 vCPUs (Intel Xeon).", "rev-vdW-DF2 force constants of an adsorbate by finite differences in our DFT code, 2 runs (122 atoms): 1,288 to 2,406 s each on 16 vCPUs (AMD EPYC)."]}